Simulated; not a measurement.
{"material": "amorphous Si₇₄Ba₁₇Al₉ oxynitride with 44% N", "family": "silicate glasses and oxynitrides", "design": {"base": "Si", "second": "Al", "second_percent": 9, "third": "Ba", "third_percent": 17, "fourth": null, "fourth_percent": 0, "nitrogen": 44}, "nominal_atomic_percent": {"Al": 3.65, "Ba": 6.9, "N": 26.14, "O": 33.26, "Si": 30.04}, "method": "The learned potential PET-MAD-S 1.6 cooled 6 melts of about 101 atoms (starting temperature 3800 to 4400 K) at 83 to 97 K/ps, with its pressure corrected to DFT's, to 45% of their starting temperature, and then to 300 K in a few ps. r²SCAN+rVV10 then relaxed each glass's atoms and volume at 0 K. Springs kept the hot anions from pairing. So fast a quench leaves more disorder than a real glass has, and the composition may really crystallise or unmix. VASP then calculated the cells in r²SCAN+rVV10 at one k-point, without spin. A cell counts as relaxed if no force is over 0.15 eV/Å. A learned potential proposes how the ions follow a strain or a field, and directions in which it slides are pinned. That can leave one cell's modulus a fifth too high. The moduli are Voigt's averages, an upper bound. Neighbours are counted within 1.32 times the cation's usual distance to its three nearest anions, and their means are over the cations. The mean bond length averages each kind of bond's median. The formation energy is from the elements' crystals and molecules, whose runs had their own cutoff and k-meshes, with no correction. The electrons' responses are plain r²SCAN's. The spectrum is of independent electrons on a finer mesh, with the empty bands raised by HSE06's shift. Tauc's line is fitted where α is 30,000 to 200,000 per cm, and no gap is given where it ends well below the cells' lowest transitions. The index is at 633 nm, from ε∞ in a finite field, with that spectrum's dispersion.", "check_against_measurements": {"summary": "Against measurements on dense films and bulk glasses of oxides and oxynitrides, this method's mean error, and its root-mean-square error in a change, were: density 1% low and 5% (45 cases); Young's modulus 18% low and 21% (29 cases); index 1% high and 3% (34 cases); dielectric constant κ 3% low and 37% (76 cases); Tauc gap 13% low and 23% (31 cases, and 1 with no value). Over amorphous materials of all sorts, they were 1% high and 2% for 50 bond lengths, and 1% high and 13% for 53 coordination numbers. No formation energy or thermal conductivity was compared.", "properties": {"density": {"bar": "met", "least_change_taken_as_resolved": "12%"}, "Young's modulus": {"bar": "missed, with an error in a change of 21% (23% among films), against a bar of 11% and 64% for predicting no change", "least_change_taken_as_resolved": "26%"}, "refractive index": {"bar": "missed, with an error in a change of 4.1% among films, against a bar of 3.5% and 19% for predicting no change", "least_change_taken_as_resolved": "7%"}, "dielectric constant κ": {"bar": "missed, with an error in a change of 37% (45% among films), against a bar of 15% and 90% for predicting no change", "least_change_taken_as_resolved": "45%"}, "Tauc gap": {"bar": "missed, with an error in a change of 23%, against a bar of 9% and 39% for predicting no change", "least_change_taken_as_resolved": "26%"}, "mean bond length": {"bar": "missed, with an error in a change of 2.7% among films, against a bar of 2% and 22% for predicting no change", "least_change_taken_as_resolved": "4%"}, "mean coordination number": {"bar": "missed, with an error in a change of 13% (15% among films), against a bar of 10% and 69% for predicting no change", "least_change_taken_as_resolved": "17%"}}}, "density_g_per_cm3": {"mean": 3.311, "standard_error": 0.058, "cells": 6}, "youngs_modulus_gpa": {"mean": 101.53, "standard_error": 6.785, "cells": 6}, "refractive_index": {"mean": 1.755, "standard_error": 0.009, "cells": 4}, "static_dielectric_constant": {"mean": 8.595, "standard_error": 0.181, "cells": 4}, "tauc_gap_ev": {"mean": 4.764, "standard_error": 0.112, "cells": 4}, "mean_coordination": {"mean": 4.569, "standard_error": 0.038, "cells": 6}, "mean_bond_length_angstrom": {"mean": 2.027, "standard_error": 0.008, "cells": 6}, "formation_energy_ev_per_atom": {"mean": -2.181, "standard_error": 0.016, "cells": 6}, "reuss_lower_bound_on_youngs_modulus_gpa": 93.628, "neighbours": {"Al": {"N": {"number": 1.591, "median_distance_angstrom": 1.869}, "O": {"number": 2.409, "median_distance_angstrom": 1.773}}, "Ba": {"N": {"number": 2.452, "median_distance_angstrom": 2.962}, "O": {"number": 4.929, "median_distance_angstrom": 2.832}}, "N": {"Al": {"number": 0.222, "median_distance_angstrom": 1.869}, "Ba": {"number": 0.652, "median_distance_angstrom": 2.962}, "Si": {"number": 2.519, "median_distance_angstrom": 1.727}}, "O": {"Al": {"number": 0.262, "median_distance_angstrom": 1.773}, "Ba": {"number": 1.025, "median_distance_angstrom": 2.832}, "Si": {"number": 1.624, "median_distance_angstrom": 1.647}}, "Si": {"N": {"number": 2.187, "median_distance_angstrom": 1.727}, "O": {"number": 1.802, "median_distance_angstrom": 1.647}}}, "spectrum": {"note": "Near and below the gap it includes the defect states that so fast a quench leaves.", "photon_energy_ev": [3.8, 4.3, 4.8, 5.3, 5.8, 6.3, 6.8, 7.3, 7.8], "epsilon_2": [0.001, 0.012, 0.054, 0.137, 0.353, 0.583, 0.973, 1.366, 1.802]}, "notes_on_the_results": {"remarks": ["HSE06's highest filled and lowest empty levels at Γ, which may be a defect's, lie 3.55, 4.00, 4.09, 4.32 eV apart in the cells. It puts the six levels on each side of the gap 0.89 eV further apart, on average, than r²SCAN does.", "Tauc's line is fitted to the cells' mean r²SCAN spectrum of independent electrons, raised by that much, where α is 30,000 to 200,000 cm⁻¹. α first reaches 10,000 cm⁻¹ at 5.05 eV and 100,000 cm⁻¹ at 6.40 eV.", "The cells' own indices are 1.732, 1.763, 1.751, 1.772, and those cells' mean density is 3.282 g/cm³."]}, "run_times": ["melt and quench on the learned potential PET-MAD-S 1.6 (with VASP's single points, to correct its pressure), 6 runs (101 atoms): 4,839 to 8,866 s each on 4 vCPUs (AMD EPYC, Intel Xeon).", "r²SCAN+rVV10 relaxation in VASP, 6 runs (101 atoms): 271 to 1,087 s each on 16 vCPUs (AMD EPYC, Intel Xeon).", "r²SCAN response to a field in VASP, 4 runs (101 atoms): 815 to 1,899 s each on 16 vCPUs (AMD EPYC, Intel Xeon).", "r²SCAN+rVV10 force constants in VASP, 4 runs (101 atoms): 440 to 686 s each on 16 vCPUs (AMD EPYC, Intel Xeon).", "r²SCAN+rVV10 elastic constants in VASP, 6 runs (101 atoms): 675 to 1,471 s each on 16 vCPUs (AMD EPYC, Intel Xeon).", "HSE06 levels in VASP, 4 runs (101 atoms): 148 to 551 s each on 16 vCPUs (AMD EPYC, Intel Xeon).", "r²SCAN optical spectrum in VASP, 4 runs (101 atoms): 484 to 884 s each on 16 vCPUs (AMD EPYC, Intel Xeon)."]}